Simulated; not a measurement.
{"formula": "Mn6OF11", "space_group": "Cm", "property": "a calculation that gave no result", "of": {"calculation": "magnetocrystalline anisotropy", "settings": {"functional": "r2SCAN", "self-consistent": false}}, "method": {"name": "magnetocrystalline anisotropy, for the crystal as relaxed in r²SCAN+U (U = 1.7 eV on Mn)", "program": "dft"}, "notes": ["The remaining notes are on the crystal's structure and ground state.", "In our tests on five chlorides and bromides, the gap in r²SCAN with a U was up to 1.5 eV too narrow. We have tested no fluoride, whose gap may be several eV too narrow.", "r²SCAN+U can choose the wrong magnetic order, or give one to a crystal that really has none."], "structure": {"cell": {"a": 9.39, "b": 6.897, "c": 7.513, "beta": 109.56}, "sites": [["Mn", "2a", 0, 0, 0], ["Mn", "2a", 0.0031, 0, 0.469], ["Mn", "2a", 0.3152, 0, 0.323], ["Mn", "2a", 0.3309, 0, 0.8152], ["Mn", "2a", 0.6614, 0, 0.1443], ["Mn", "2a", 0.669, 0, 0.6349], ["O", "2a", 0.0909, 0, 0.288], ["F", "2a", 0.2311, 0, 0.0215], ["F", "2a", 0.438, 0, 0.6157], ["F", "2a", 0.5509, 0, 0.3421], ["F", "2a", 0.7628, 0, 0.9338], ["F", "2a", 0.908, 0, 0.6724], ["F", "4b", 0.1621, 0.1929, 0.6383], ["F", "4b", 0.3328, 0.3098, 0.3214], ["F", "4b", 0.498, 0.1979, 0.9751]], "relaxed_in": "r²SCAN+U (U = 1.7 eV on Mn)", "starting_structure": "a calculated one from the Alexandria database"}, "ground_state": {"method": "r²SCAN+U", "program": "dft", "energy_above_hull_meV_per_atom": 28, "magnetic_order": "ferrimagnetic"}, "notes_on_the_results": {"notes": ["The anisotropy is not settled, since the spins' response to spin–orbit coupling comes out unstable. An unstable response may be the method's fault, or the calculated collinear order may be no minimum.", "The remaining notes are on the crystal's structure and ground state.", "Another structure of this formula, one from the Materials Project in space group P-1, lies 17 meV per atom below the crystal."]}, "run_times": {"this_calculation": ["r²SCAN single point with force-theorem magnetic anisotropy, stopped by an error, 3 runs (18 atoms, 75 k-points, spin-polarised): 68 to 89 s each on 16 vCPUs (AMD EPYC), summing to 3.8 min."]}}